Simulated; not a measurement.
{"molecule": "AuCl(CNMe)", "what": "How chloro(methyl isocyanide)gold ionises, takes up an electron and breaks into ions, in the gas", "formula": "C2H3AuClN", "ligands": {"CNMe": "methyl isocyanide"}, "about": "Each species is calculated as one molecule in vacuum, in its lowest form found. Molecules are chosen to fill series, and some have never been made.", "series": ["The ions of MCl(CNMe), in the gas", "The ions of AuClL (L neutral), in the gas", "Ions by the loss of Cl from MCl(CNMe), in the gas", "Ions by the loss of Cl from AuClL (L neutral), in the gas", "Ions by the loss of CNMe from MCl(CNMe), in the gas", "Ions by the loss of L from AuClL (L neutral), in the gas"], "method": {"program": "PySCF 2.15.1, with density fitting. Our own code converges most of its orbitals, by direct minimisation, moves the atoms, and does some of its sums in a faster order.", "structures": "Relaxed in ωB97X-D3(BJ) and def2-TZVP (def2-SVP on C and H past 12 atoms), with core potentials beyond Kr, and with diffuse s and p functions for an anion. Differences of its forces gave the harmonic vibrations. Hirshfeld's charges and spins rest on spherical, spin-restricted Hartree–Fock atoms in their ground configurations, with fractional fillings.", "search": "A neutral's shapes, conformers and spins were searched with the learned potential OrbMol-v2, and then with DFT. Each ion was relaxed in its likely spins, first in def2-SVP, from the neutral's structure, from forms that the potential proposed and, with up to 8 atoms, from stretched and bent ones. It's the lowest form that any start reached, even if its bonds changed. Other isomers weren't searched for, and may lie lower.", "energies": "Differences of single points on those structures, with all electrons and scalar relativity (X2C), in x2c-TZVPPall with diffuse s, p and d functions (on H, x2c-TZVPall with a diffuse s). Each electronic state is the lowest found in ωB97X-D3(BJ), and the other methods start from it. Open shells are unrestricted, and so is a singlet where that was found to lower it. The main method is ωB97M-V, whose VV10 term is added after convergence, and B2GP-PLYP is a double hybrid. Each species has the spin that is lowest in ωB97M-V, unless all three other functionals put another lower. PBE0, and r²SCAN more so, tend to spread a hole or an extra electron too widely, which makes such ions too stable. An anion counts only if it holds its electron, in ωB97M-V and at its own structure, since the energy of one that doesn't depends on the basis.", "CCSD(T)": "On BHandHLYP's determinant of the same state, in x2c-QZVPPall with diffuse s to f functions (on H, x2c-TZVPPall with diffuse s and p). The empty orbitals are cut to the natural ones with fillings over about 10⁻⁴, and MP2 adds the rest. The valence is correlated, with the outer core of groups 1 to 12 and the filled d shell of groups 13 and 14. It isn't extrapolated to a complete basis.", "shared_terms": "Every method's value includes the same spin–orbit shift, from two-component X2C with Boettger's screening, in a split-valence basis, with 30% exact and 70% non-collinear Slater exchange, whose spin part is scaled where a transition metal's spin would otherwise change. In tests that scaling itself lowered a state by up to 0.14 eV (2% of an ionisation energy), and which states had it isn't recorded. The shift can also miss much of a degenerate level's lowering, which matters most in small radicals of heavy metals. Adiabatic values and thresholds are for 0 K, with the same unscaled zero-point energies. Vertical ones have none. An affinity is positive where the anion lies below the neutral.", "neutrals_whose_search_was_refined_in_PBE0-D3(BJ)_in_dft": ["AuCl(CNMe)", "AuCl", "CNMe"]}, "checks_against_measurements": ["On 24 measured vertical ionisation energies of transition metals' compounds (d⁰ and d¹⁰ halides and oxides, metallocenes and two carbonyls), ωB97M-V is off by a mean of 0.22 eV (2.3%), which passes the limit of 5% that was set beforehand, as do its trends. It had no case like this one, so this counts as unchecked.", "On 23 measured adiabatic ionisation energies of transition metals' compounds (small oxides, carbonyls, Cp compounds and three monofluorides), ωB97M-V is off by a mean of 0.22 eV (2.9%), which passes the limit of 5% that was set beforehand, as do its trends. It had no case like this one, so this counts as unchecked.", "On 36 measured adiabatic electron affinities of transition metals' compounds (mostly oxides and carbonyls, with only two halides), ωB97M-V is off by a mean of 0.20 eV (9.8%), which passes the limit of 12% that was set beforehand, as do its trends. It had no case like this one, so this counts as unchecked.", "On 14 measured vertical detachment energies (two thirds of them of metal halides' closed-shell anions), ωB97M-V is off by a mean of 0.13 eV (2.7%), but that is too few to judge. It gave no value for 1 more. Its mean signed error is -2.0%, and its largest is 0.22 eV. Its differences between related molecules are 17% off, and 5 of the 5 that are clearly not zero have the right sign. The other methods' mean errors are PBE0-D3(BJ) 11.1% on 14, r²SCAN-D4 15.0% on 14, B2GP-PLYP-D3(BJ) 5.4% on 14, CCSD(T) 1.2% on 14.", "On 16 measured thresholds of dissociative ionisation (of halomethanes, three hydrides and three carbonyls), ωB97M-V is off by a mean of 0.25 eV (2.1%), which passes the limit of 3% that was set beforehand, as do its trends. It had no case like this one, so this counts as unchecked.", "Vertical affinities and the other thresholds have no check of their own."], "check_of_the_search": "120 of these molecules, of up to 25 atoms, were drawn at random and calculated again from other starts, with twice the search. Of 63 main-group ones, 59 kept their ionisation energies and adiabatic affinity within 0.05 eV (about 0.5% of an ionisation energy), and in 1 a value changed by over 0.2 eV or only one search found the ion. Of 57 with a transition metal, 54 kept their ionisation energies and adiabatic affinity within 0.05 eV (about 0.5% of an ionisation energy), and in none a value changed by over 0.2 eV or only one search found the ion.", "check_in_a_second_code": "Psi4 1.11 repeated ωB97M-V's single points for 56 small molecules drawn at random, from its own first guess and with no search for the electronic state. Of 99 adiabatic ionisation energies and affinities, 88 agree within 0.02 eV (about 0.2% of an ionisation energy, or 1% of an affinity), and 9 differ by over 0.1 eV. In 8 of those Psi4's total energies are the higher, as they would be if it stopped in a higher state. The median difference is 0.3 meV. ", "doubts": ["Some of these results are doubtful; see the notes after them."], "ionisation": {"vertical_ionisation_energy": {"eV": {"ωB97M-V": 9.34, "PBE0-D3(BJ)": 9.26, "r²SCAN-D4": 9.22, "B2GP-PLYP-D3(BJ)": 9.35, "CCSD(T)": 9.38}, "agreement": "They agree on its sign, and span 0.16 eV (2% of ωB97M-V's).", "of_which_eV": {"spin–orbit": -0.13}}, "adiabatic_ionisation_energy": {"eV": {"ωB97M-V": 9.27, "PBE0-D3(BJ)": 9.22, "r²SCAN-D4": 9.21, "B2GP-PLYP-D3(BJ)": 9.32, "CCSD(T)": 9.34}, "agreement": "They agree on its sign, and span 0.13 eV (1% of ωB97M-V's).", "of_which_eV": {"zero-point": -0.03, "spin–orbit": -0.14}}, "the_ion's_relaxation_from_the_neutral's_structure_in_ωB97M-V_eV": -0.04, "the_orbital_that_is_emptied_in_ωB97M-V": {"percent_on": {"Cl 3p": 79, "Au 5d": 17}, "rms_radius_Å": 1.7, "without_that_electron_it_is_a": "doublet"}}, "attachment": {"adiabatic_electron_affinity": {"eV": {"ωB97M-V": 0.55, "PBE0-D3(BJ)": 0.64, "r²SCAN-D4": 0.73, "B2GP-PLYP-D3(BJ)": 0.5, "CCSD(T)": 0.58}, "agreement": "They agree on its sign, and span 0.23 eV (42% of ωB97M-V's).", "of_which_eV": {"zero-point": 0.06, "spin–orbit": -0.03}}, "anion's_vertical_detachment_energy": {"eV": {"ωB97M-V": 1.86, "PBE0-D3(BJ)": 2.01, "r²SCAN-D4": 2.03, "B2GP-PLYP-D3(BJ)": 1.86, "CCSD(T)": 1.85}, "agreement": "They agree on its sign, and span 0.18 eV (10% of ωB97M-V's).", "of_which_eV": {"spin–orbit": 0.0}}, "the_extra_electron's_orbital_in_the_relaxed_anion_in_ωB97M-V": {"percent_on": {"C 2p": 61, "N 2p": 11, "Au 6s": 8, "C 2s": 4, "Au 5d": 4}, "rms_radius_Å": 2.0, "without_that_electron_it_is_a": "singlet"}, "notes": ["At the neutral's structure, AuCl(CNMe)⁻ isn't bound in these calculations, so no vertical affinity is given.", "With its dipole of 10.2 D in ωB97M-V, the neutral probably does hold an electron at its own structure, in a diffuse orbital, by up to a few tenths of an eV."]}, "breaking": {"a_threshold_is": "The least energy that an electron has to bring, for two parts at rest in their lowest forms. An ion can appear later than that, since no barrier or rate of breaking is calculated, and attachment happens only at the molecule's resonances, which aren't calculated either. A negative threshold means that the step gives out energy. To break a bond into neutrals or an ion pair, an electron usually has to excite the molecule first, which can take several eV more than the energy given. Only the breaks that are listed were calculated, and another, such as one within a ligand or the loss of H2 or HX, may need less.", "breaks": [{"parts": [{"species": "Au(CNMe)", "name": "(methyl isocyanide)gold", "spins": {"Au(CNMe)": "doublet", "Au(CNMe)⁺": "singlet", "Au(CNMe)⁻": "singlet"}, "in_ωB97M-V_eV": {"adiabatic ionisation energy": 6.18, "adiabatic electron affinity, to Au(CNMe)⁻ (as loosely held pieces)": 1.57}, "notes": ["Au(CNMe)⁻ has 1 stretched or broken Au–C bond (6.01 Å). Without the long bond, its pieces are Au (Hirshfeld charge -0.84) and C2H3N (Hirshfeld charge -0.16).", "In the search's def2-SVP, the lowest form with the neutral's bonds is a triplet 1.5 eV higher, which may not be a minimum."]}, {"species": "Cl", "name": "chlorine atom", "spins": {"Cl": "doublet", "Cl⁺": "triplet", "Cl⁻": "singlet"}, "in_ωB97M-V_eV": {"adiabatic ionisation energy": 12.99, "adiabatic electron affinity": 3.59}}], "thresholds": [{"bond dissociation energy at 0 K": "AuCl(CNMe) → Au(CNMe) + Cl", "eV": {"ωB97M-V": 4.8, "PBE0-D3(BJ)": 4.8, "r²SCAN-D4": 4.84, "B2GP-PLYP-D3(BJ)": 4.79, "CCSD(T)": 4.73}, "agreement": "They agree on its sign, and span 0.11 eV (2% of ωB97M-V's).", "of_which_eV": {"zero-point": -0.08, "spin–orbit": -0.02}}, {"dissociative ionisation": "e⁻ + AuCl(CNMe) → Au(CNMe)⁺ + Cl + 2 e⁻", "eV": {"ωB97M-V": 10.98, "PBE0-D3(BJ)": 11.13, "r²SCAN-D4": 11.4, "B2GP-PLYP-D3(BJ)": 11.1, "CCSD(T)": 11.08}, "agreement": "They agree on its sign, and span 0.42 eV (4% of ωB97M-V's).", "of_which_eV": {"zero-point": -0.04, "spin–orbit": 0.01}, "dissociation_energy_of_AuCl(CNMe)⁺_into_these_in_ωB97M-V_eV": 1.71}, {"dissociative ionisation": "e⁻ + AuCl(CNMe) → Au(CNMe) + Cl⁺ + 2 e⁻", "eV": {"ωB97M-V": 17.79, "PBE0-D3(BJ)": 17.77, "r²SCAN-D4": 17.86, "B2GP-PLYP-D3(BJ)": 17.67, "CCSD(T)": 17.63}, "agreement": "They agree on its sign, and span 0.23 eV (1% of ωB97M-V's).", "of_which_eV": {"zero-point": -0.08, "spin–orbit": 0.01}, "dissociation_energy_of_AuCl(CNMe)⁺_into_these_in_ωB97M-V_eV": 8.52}, {"dissociative attachment": "e⁻ + AuCl(CNMe) → Au(CNMe)⁻ (as loosely held pieces) + Cl", "eV": {"ωB97M-V": 3.22, "PBE0-D3(BJ)": 3.24, "r²SCAN-D4": 3.33, "B2GP-PLYP-D3(BJ)": 3.07, "CCSD(T)": 2.85}, "agreement": "They agree on its sign, and span 0.48 eV (15% of ωB97M-V's).", "of_which_eV": {"zero-point": -0.1, "spin–orbit": 0.07}, "dissociation_energy_of_AuCl(CNMe)⁻_into_these_in_ωB97M-V_eV": 3.77}, {"dissociative attachment": "e⁻ + AuCl(CNMe) → Au(CNMe) + Cl⁻", "eV": {"ωB97M-V": 1.21, "PBE0-D3(BJ)": 1.28, "r²SCAN-D4": 1.27, "B2GP-PLYP-D3(BJ)": 1.28, "CCSD(T)": 1.21}, "agreement": "They agree on its sign, and span 0.07 eV (6% of ωB97M-V's).", "of_which_eV": {"zero-point": -0.08, "spin–orbit": 0.02}, "dissociation_energy_of_AuCl(CNMe)⁻_into_these_in_ωB97M-V_eV": 1.76}, {"ion pair": "e⁻ + AuCl(CNMe) → Au(CNMe)⁺ + Cl⁻ + e⁻", "eV": {"ωB97M-V": 7.39, "PBE0-D3(BJ)": 7.61, "r²SCAN-D4": 7.83, "B2GP-PLYP-D3(BJ)": 7.6, "CCSD(T)": 7.55}, "agreement": "They agree on its sign, and span 0.44 eV (6% of ωB97M-V's).", "of_which_eV": {"zero-point": -0.04, "spin–orbit": 0.05}}]}, {"parts": [{"species": "AuCl", "name": "gold monochloride", "spins": {"AuCl": "singlet", "AuCl⁺": "doublet", "AuCl⁻": "doublet"}, "in_ωB97M-V_eV": {"adiabatic ionisation energy": 10.28, "adiabatic electron affinity": 2.02}}, {"species": "CNMe", "name": "methyl isocyanide", "spins": {"CNMe": "singlet", "CNMe⁺": "doublet", "CNMe⁻": "doublet"}, "in_ωB97M-V_eV": {"adiabatic ionisation energy": 11.43, "adiabatic electron affinity, to CNMe⁻ (as loosely held pieces)": -0.23}, "notes": ["CNMe⁻ has 1 stretched or broken N–C bond (3.40 Å). Without the long bond, its pieces are CN (Hirshfeld charge -0.92) and CH3 (Hirshfeld charge -0.08).", "In the search's def2-SVP, the lowest form with the neutral's bonds is a doublet 0.9 eV higher, which may not be a minimum."]}], "thresholds": [{"bond dissociation energy at 0 K": "AuCl(CNMe) → AuCl + CNMe", "eV": {"ωB97M-V": 2.68, "PBE0-D3(BJ)": 2.94, "r²SCAN-D4": 3.14, "B2GP-PLYP-D3(BJ)": 2.97, "CCSD(T)": 2.82}, "agreement": "They agree on its sign, and span 0.46 eV (17% of ωB97M-V's).", "of_which_eV": {"zero-point": -0.08, "spin–orbit": 0.11}}, {"dissociative ionisation": "e⁻ + AuCl(CNMe) → AuCl⁺ + CNMe + 2 e⁻", "eV": {"ωB97M-V": 12.96, "PBE0-D3(BJ)": 13.21, "r²SCAN-D4": 13.42, "B2GP-PLYP-D3(BJ)": 13.36, "CCSD(T)": 13.21}, "agreement": "They agree on its sign, and span 0.46 eV (4% of ωB97M-V's).", "of_which_eV": {"zero-point": -0.08, "spin–orbit": -0.03}, "dissociation_energy_of_AuCl(CNMe)⁺_into_these_in_ωB97M-V_eV": 3.69}, {"dissociative ionisation": "e⁻ + AuCl(CNMe) → AuCl + CNMe⁺ + 2 e⁻", "eV": {"ωB97M-V": 14.11, "PBE0-D3(BJ)": 14.13, "r²SCAN-D4": 14.21, "B2GP-PLYP-D3(BJ)": 14.24, "CCSD(T)": 14.08}, "agreement": "They agree on its sign, and span 0.16 eV (1% of ωB97M-V's).", "of_which_eV": {"zero-point": -0.07, "spin–orbit": 0.11}, "dissociation_energy_of_AuCl(CNMe)⁺_into_these_in_ωB97M-V_eV": 4.85}, {"dissociative attachment": "e⁻ + AuCl(CNMe) → AuCl⁻ + CNMe", "eV": {"ωB97M-V": 0.66, "PBE0-D3(BJ)": 0.83, "r²SCAN-D4": 0.87, "B2GP-PLYP-D3(BJ)": 0.84, "CCSD(T)": 0.67}, "agreement": "They agree on its sign, and span 0.21 eV (32% of ωB97M-V's).", "of_which_eV": {"zero-point": -0.09, "spin–orbit": 0.1}, "dissociation_energy_of_AuCl(CNMe)⁻_into_these_in_ωB97M-V_eV": 1.21}, {"dissociative attachment": "e⁻ + AuCl(CNMe) → AuCl + CNMe⁻ (as loosely held pieces)", "eV": {"ωB97M-V": 2.91, "PBE0-D3(BJ)": 3.26, "r²SCAN-D4": 3.24, "B2GP-PLYP-D3(BJ)": 3.15, "CCSD(T)": 2.98}, "agreement": "They agree on its sign, and span 0.35 eV (12% of ωB97M-V's).", "of_which_eV": {"zero-point": -0.33, "spin–orbit": 0.11}, "dissociation_energy_of_AuCl(CNMe)⁻_into_these_in_ωB97M-V_eV": 3.46}, {"ion pair": "e⁻ + AuCl(CNMe) → AuCl⁻ + CNMe⁺ + e⁻", "eV": {"ωB97M-V": 12.09, "PBE0-D3(BJ)": 12.01, "r²SCAN-D4": 11.93, "B2GP-PLYP-D3(BJ)": 12.11, "CCSD(T)": 11.93}, "agreement": "They agree on its sign, and span 0.18 eV (1% of ωB97M-V's).", "of_which_eV": {"zero-point": -0.08, "spin–orbit": 0.1}}]}], "notes": ["In ωB97M-V the lowest dissociative ionisation here is e⁻ + AuCl(CNMe) → Au(CNMe)⁺ + Cl + 2 e⁻, at 10.98 eV. It's the lowest in the other methods too.", "In ωB97M-V the lowest dissociative attachment here is e⁻ + AuCl(CNMe) → AuCl⁻ + CNMe, at 0.66 eV. It's the lowest in the other methods too."]}, "structures": [{"species": "AuCl(CNMe)", "spin": "singlet", "in_ωB97X-D3(BJ)": {"parts": [{"part": "Au", "count": 1, "Hirshfeld_charge_e": 0.2}, {"part": "Cl", "count": 1, "distances_Å": {"Au–Cl": 2.253}, "Hirshfeld_charge_e": -0.39}, {"part": "CNMe", "count": 1, "distances_Å": {"Au–C": 1.935}, "Hirshfeld_charge_e": 0.19}], "angles_degrees": {"C–Au–Cl": [180]}, "zero_point_energy_eV": 1.342, "harmonic_wavenumbers_cm⁻¹": "57 61 173 175 340 386 421 422 1019 1154 1154 1462 1495 1495 2375 3092 3181 3181", "atoms_Å": "Au 0.000 0.000 0.000; Cl -0.815 -0.543 2.029; C 0.699 0.467 -1.742; N 1.116 0.745 -2.782; C 1.631 1.089 -4.065; H 1.528 0.234 -4.732; H 1.069 1.936 -4.460; H 2.683 1.357 -3.967"}}, {"species": "AuCl(CNMe)⁺", "spin": "doublet", "⟨S²⟩_in_ωB97M-V": 0.75, "starts_relaxed": {"by the learned potential": 26, "by DFT": 5}, "in_ωB97X-D3(BJ)": {"parts": [{"part": "Au", "count": 1, "Hirshfeld_charge_e": 0.42, "Hirshfeld_spin": 0.21}, {"part": "Cl", "count": 1, "distances_Å": {"Au–Cl": 2.228}, "Hirshfeld_charge_e": 0.2, "Hirshfeld_spin": 0.77}, {"part": "CNMe", "count": 1, "distances_Å": {"Au–C": 2.001}, "Hirshfeld_charge_e": 0.38, "Hirshfeld_spin": 0.02}], "angles_degrees": {"C–Au–Cl": [180]}, "zero_point_energy_eV": 1.31, "harmonic_wavenumbers_cm⁻¹": "11i 23 149 157 318 327 396 410 947 964 1139 1453 1459 1481 2436 3098 3168 3199", "atoms_Å": "Au 0.000 0.000 0.000; Cl -0.781 -0.545 2.015; C 0.710 0.485 -1.807; N 1.117 0.760 -2.840; C 1.628 1.104 -4.136; H 1.571 0.222 -4.772; H 1.017 1.910 -4.541; H 2.661 1.429 -4.020"}}, {"species": "AuCl(CNMe)⁻", "spin": "doublet", "⟨S²⟩_in_ωB97M-V": 0.76, "starts_relaxed": {"by the learned potential": 22, "by DFT": 6}, "in_ωB97X-D3(BJ)": {"parts": [{"part": "Au", "count": 1, "Hirshfeld_charge_e": 0.03, "Hirshfeld_spin": 0.16}, {"part": "Cl", "count": 1, "distances_Å": {"Au–Cl": 2.338}, "Hirshfeld_charge_e": -0.53, "Hirshfeld_spin": 0.03}, {"part": "CNMe", "count": 1, "distances_Å": {"Au–C": 1.984}, "Hirshfeld_charge_e": -0.51, "Hirshfeld_spin": 0.81}], "angles_degrees": {"C–Au–Cl": [177]}, "zero_point_energy_eV": 1.281, "harmonic_wavenumbers_cm⁻¹": "64 93 132 155 304 403 432 528 933 1100 1120 1410 1491 1492 1822 3007 3087 3096", "atoms_Å": "Au 0.000 0.000 0.000; Cl 0.399 -0.550 2.237; C -0.436 0.464 -1.879; N 0.048 0.718 -2.984; C 1.497 0.740 -3.228; H 1.745 0.014 -4.010; H 1.789 1.732 -3.588; H 2.062 0.502 -2.317"}}], "notes_on_the_results": {"doubts": ["ωB97M-V is 0.38 eV from CCSD(T) for e⁻ + AuCl(CNMe) → Au(CNMe)⁻ (as loosely held pieces) + Cl, so the main value is unsure."]}, "run_times": ["ωB97X-D3(BJ) relaxations of a neutral species, with its vibrations, and its single points in four functionals and with spin–orbit coupling, and its ions at that structure, its Hartree–Fock orbitals and its dipole in small fields, in PySCF (8 atoms): 449 s on 8 vCPUs (Intel Xeon).", "CCSD(T) in a quadruple-zeta basis, in PySCF, 10 runs (7 to 8 atoms): 111 to 2,032 s each on 16 vCPUs (AMD EPYC, Intel Xeon).", "search over the ions' shapes, conformers and spins, with the learned potential OrbMol-v2, 3 runs (6 to 8 atoms): 18 to 36 s each on 4 vCPUs (AMD EPYC, Intel Xeon).", "ωB97X-D3(BJ) relaxations of a cation, with its vibrations, and its single points in four functionals and with spin–orbit coupling, in PySCF (8 atoms): 883 s on 8 vCPUs (AMD EPYC).", "ωB97X-D3(BJ) relaxations of an anion, with its vibrations, and its single points in four functionals and with spin–orbit coupling, in PySCF (8 atoms): 934 s on 8 vCPUs (Intel Xeon).", "search over shapes, conformers and spins, with the learned potential OrbMol-v2 (7 atoms): 31 s on 4 vCPUs (AMD EPYC).", "ωB97X-D3(BJ) relaxations of a neutral species, with its vibrations, and its single points in four functionals and with spin–orbit coupling, and its ions at that structure, its Hartree–Fock orbitals and its dipole in small fields, in PySCF, 4 runs (1 to 7 atoms): 20 to 967 s each on 4 vCPUs (AMD EPYC).", "ωB97X-D3(BJ) relaxations of a cation, with its vibrations, and its single points in four functionals and with spin–orbit coupling, in PySCF, 4 runs (1 to 7 atoms): 14 to 216 s each on 4 vCPUs (AMD EPYC).", "ωB97X-D3(BJ) relaxations of an anion, with its vibrations, and its single points in four functionals and with spin–orbit coupling, in PySCF, 4 runs (1 to 7 atoms): 13 to 552 s each on 4 vCPUs (AMD EPYC).", "CCSD(T) in a quadruple-zeta basis, in PySCF, 6 runs (1 to 6 atoms): 6 to 83 s each on 4 vCPUs (AMD EPYC, Intel Xeon).", "CCSD(T) in a quadruple-zeta basis, in PySCF, 3 runs (2 atoms): 177 to 224 s each on 8 vCPUs (AMD EPYC, Intel Xeon)."]}